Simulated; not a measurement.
{"formula": "GaTa4Te4Se4", "space_group": "F-43m", "property": "dilute substitutional solute", "of": {"solute": "Cu"}, "method": {"name": "r²SCAN+rVV10 supercell, relaxed in a fixed cell and corrected for its strain", "program": "dft", "known_error": "In pure non-magnetic metals, plain r²SCAN missed 22 measured heats of solution by 0.13 eV on average and up to 0.5, 32 changes of volume by 0.6 Å³ and up to 3.8, with transition metals' the worst, and 18 bindings with a vacancy by 0.07 eV and up to 0.2, and all three heats at saturation were 0.3 to 0.7 eV too high; no compound was checked; no magnet was checked in this functional."}, "notes": ["The values leave out spin–orbit coupling."], "caution": "Some of these results are doubtful; see the notes after them.", "values": {"heat_of_solution_from_its_element_eV": null, "heat_of_solution_at_saturation_eV": null, "change_of_volume_Å3_per_solute_atom": null}, "structure": {"cell": {"a": 10.897}, "sites": [["Ga", "4a", 0, 0, 0], ["Ta", "16e", 0.4025, 0.4025, 0.4025], ["Te", "16e", 0.136, 0.136, 0.136], ["Se", "16e", 0.6311, 0.6311, 0.6311]], "relaxed_in": "r²SCAN+rVV10", "starting_structure": "a calculated one from the Materials Project"}, "ground_state": {"method": "r²SCAN+rVV10", "program": "dft", "energy_above_hull_meV_per_atom": 0, "magnetic_order": "ferromagnetic", "kind_of_order_is_decided_in_this_method": false}, "notes_on_the_results": {"notes": ["One atom of Cu took the place of one of Ga or Ta or Te or Se in a ferromagnetic supercell of 52 atoms that repeats every 10.9 Å, and the atoms were relaxed in the fixed cell. Each of four unlike sites was calculated.", "With the Cu on Ga, a check fails. The crystal itself has a lower form, into which the defect lets it relax. With the atom put back, the supercell of 52 atoms relaxes to 13 meV per atom under the crystal, or 0.67 eV in all. There Se has moved furthest, by 0.15 Å, and to within 0.1 Å the space group is R3m. With the Cu on Ta, a check fails. The crystal itself has a lower form, into which the defect lets it relax. With the atom put back, the supercell of 52 atoms relaxes to 11 meV per atom under the crystal, or 0.57 eV in all. There Ta has moved furthest, by 0.10 Å, and to within 0.1 Å the space group is R3m. So the numbers below are only as calculated, and none counts as a value.", "Its heat of solution on Ga is 0.06 eV, counted from fcc Cu (space group Fm-3m). That is for the growth of the host that favours the solute most, with a chemical potential, counted from the element at 0 K, of −0.70 eV for Ga, in equilibrium with solid TaSe₂ from the Materials Project and solid Ta₃Te₄Se₂ from our own calculations. The heat would be 0.74 eV on Ta, 2.29 eV on Te and 2.41 eV on Se, in the growth that favours each. So those differences needn't be site preferences. The Cu prefers the site of Ga to that of Ta by 1.11 eV where the host is grown poorest in Ga, the site of Ga to that of Ta by 0.67 eV where it is poorest in Ta, the site of Ga to that of Ta by 1.07 eV where it is poorest in Te, and the site of Ga to that of Ta by 1.13 eV where it is poorest in Se. At saturation the heat on Ga is 0.16 eV, with chemical potentials, counted from the elements at 0 K, of −0.07 eV for Cu and −0.67 eV for Ga, in equilibrium with solid Cu₃TaTe₄ from the Materials Project, solid Ta₇Se₁₂ (structure by analogy) and solid TaTe₂ from the Materials Project. That heat depends on how stable solid Ta₇Se₁₂ really is, for which only a predicted structure was used. The higher the heat at saturation, the less dissolves.", "With the Cu on Ga, relaxing moves the nearest atoms: 4 Te by 0.05 Å inwards on average. The Cu ends 0.02 Å off the site, and as nearest neighbours has 4 Te at 2.52 Å. By the cell's stress and the host's bulk modulus, each atom of Cu would shrink the crystal by 7.4 Å³, or 30% of a mean atom's volume. The solute is set against the supercell relaxed without it, which lies 0.67 eV under the undistorted crystal. The Cu has next to no moment. It changes the crystal's net moment by −1.30 μB.", "With the Cu on Te or Se, a check fails. The crystal itself has a lower form, into which the defect lets it relax. With the atom put back, the supercell of 52 atoms relaxes to 11 meV per atom under the crystal, or 0.59 eV in all. There Se has moved furthest, by 0.10 Å, and to within 0.1 Å the space group is R3m. That bears only on a much dearer site's figure.", "No site between the atoms was calculated. Each cell was relaxed again after the Cu had been pushed 0.3 Å off its place, so that no symmetry could hold it. That lowered the cell's energy by 0.15 eV for the lone Cu on Ga, and the results above are for that form. A lower form may still have been missed. Zero-point motion and the entropy of vibrations are left out.", "The remaining notes are on the crystal's structure and ground state.", "The magnetic order is undecided, since the lowest states are too close to rank with confidence. DFT often gives a metal weak moments that the real one lacks, so this one's may not be real.", "The ground state's Fermi level lies about 0.3 eV above a gap of about 0.4 eV, with 1 electron between them for every 13 atoms."]}, "run_times": {"this_property": ["Choice of a supercell: 4 s on 16 vCPUs (AMD EPYC).", "r²SCAN+rVV10 single point, 23 runs (spin-polarised): from 16 s (13 atoms, 432 k-points) to 9.0 min (52 atoms, 108 k-points) on 16 vCPUs (AMD EPYC), summing to 50 min.", "r²SCAN+rVV10 relaxation in a fixed cell, 14 runs (52 atoms, 3×3×3 k-mesh, spin-polarised): from 79 s (5 steps) to 14 min (15 steps) on 16 vCPUs (AMD EPYC), summing to 66 min.", "Together these used 31 vCPU-hours.", "Its runs, timed or not, include those on the perfect crystal, but not any shared ones behind its elements' energies and its competing phases."]}}